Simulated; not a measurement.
{"material": "amorphous InGaZnO₄", "defect": "Cl in place of O", "method": "These results are calculated by density functional theory, in the hybrid HSE06 unless a key names another functional. The film is modelled by 6 periodic cells, with no surface, which were chosen from 8 for a low energy and a wide gap. First the learned potential PET-MAD-S 1.6 quenched them from the melt at about 60 K/ps, with springs to keep hot anions from pairing. r²SCAN then aged each by keeping whichever of over 100 local disturbances lowered it, and r²SCAN+rVV10 relaxed it to zero stress. Plain r²SCAN then relaxed its atoms once more. Each site is a random O atom of a cell. The film only relaxes about the defect, and isn't melted or annealed with it, so an impurity that was there during growth may be bonded otherwise. Our plane-wave PAW DFT code relaxed each charge at fixed volume and spin, first in r²SCAN (500 eV) from distorted starts and from the neighbouring charges' structures, and then in HSE06 (450 eV) from the best of those, at the k-point (¼, ¼, ¼), with Γ too for the band edges. Spin–orbit coupling and zero-point motion are left out. Charged cells have Kumagai and Oba's correction, and vertical levels that of Gake et al., both in our own code, with the film's dielectric constants from perturbation theory in r²SCAN, at Γ in one to three of its cells.", "known_error": "In our tests, mostly on vacancies, H and main-group guests in oxides and nitrides, a site's thermodynamic level in HSE06 moved by 0.05 eV in VASP at the same structures (root mean square), by 0.2 in a cell four times as large, and by 0.2 with 60% more starts, which moved a mean of six sites by 0.1. Most hardly moved, and a few by 1 eV or more. Those starts moved HSE06's vertical levels by 0.4 eV, and formation energies in both HSE06 and r²SCAN by 0.2, apart from two sites in Si₃N₄. Where we compared them, HSE06's gaps of such cells lay from about 1.5 eV under measured ones (SiO₂ and AlN) to about 1 over (Nb₂O₅), so whether a level near an edge is in a real film's gap isn't settled.", "check_against_measurements": "In HSE06, eleven vertical levels in amorphous oxides were 0.9 eV from measured absorption, photoemission and detrapping energies (root mean square), which misses our bar of 0.6, though an absorption also has the attraction that these leave out. The error in a change was 1.2 eV, against 2.1 for predicting none. HSE06's thermodynamic levels in two silicate glasses failed against redox potentials in melts: under 80% of pairs were in order, and changes were worse than predicting none. A melt compensates each charge and these cells don't, and the errors follow the defect's charge, by about 1 eV for each unit.", "definitions": "A level is the Fermi level at which two relaxed charges are equal in energy, whatever barrier lies between them. A vertical level keeps the atoms of its first charge, and has no attraction between electron and hole. Each method's edges are its own highest filled and lowest empty levels of the same cell with nothing added. They can be tail states, and they and the film's own traps can lie on the miscoordinated atoms that a fast quench leaves. U is the level at which a charge gains an electron less that at which it loses one. It is given only at sites where every carrier is on or beside the defect, so its mean needn't be the difference of the mean levels. A carrier counts as spread if under about half of it lies in a sphere of 15 atoms' volume. So small a cell can't hold a shallow, hydrogen-like state. A state with no unpaired electron is spin-restricted. Each method has its own state of each charge, which is the lowest that it found, except that one with a spread carrier has to be 0.7 eV lower to count, and one with a carrier trapped elsewhere 0.5 eV. Charges that weren't tried can be lower, as the film itself can trap further carriers. A bond is any contact within 0.45 Å of the covalent radii's sum that no third atom bridges at over 80°. Formation energies have the Fermi level at the method's own valence edge, and exchange atoms with Cl₂ molecules and O₂ molecules. They leave out what the glass itself gained, where undoing the defect shows a gain. An atom's spin or share is that in its Voronoi cell.", "charges_tried": ["+1", "0", "−1"], "site": "2 of 6", "place_angstrom": [9.47, 10.35, 9.03], "bonds_of_the_O_that_was_there_in_r2scan": "Ga at 1.87, Zn at 2.00, In at 2.15, In at 2.35 Å", "the_host_cells_atoms_by_number_of_bonds_in_r2scan": {"Ga": {"4": 6, "5": 8, "6": 1}, "In": {"5": 10, "6": 5}, "O": {"3": 24, "4": 36}, "Zn": {"4": 9, "5": 6}}, "structure_before_relaxing_made_from_the_r2scan_host": {"lattice_angstrom": [[10.762, 0.066, 0.097], [0.063, 10.805, 0.177], [0.095, 0.18, 10.939]], "positions_angstrom": {"Ga1": [2.59, 1.94, 9.95], "Ga2": [9.46, 5.18, 1.3], "Ga3": [8.39, 5.13, 3.94], "Ga4": [1.26, 4.55, 8.1], "Ga5": [6.29, 9.72, 11.12], "Ga6": [4.01, 0.73, 1.12], "Ga7": [6.74, 2.55, 2.58], "Ga8": [10.68, 6.8, 5.81], "Ga9": [8.2, 8.57, 4.91], "Ga10": [0.87, 7.82, 10.65], "Ga11": [3.27, 10.95, 4.59], "Ga12": [10.82, 9.31, 8.26], "Ga13": [5.03, 8.96, 6.16], "Ga14": [10.84, 10.17, 5.41], "Ga15": [7.65, 3.0, 7.92], "In16": [9.28, 6.02, 9.02], "In17": [0.11, 2.49, 3.29], "In18": [4.53, 4.32, 8.61], "In19": [1.58, 4.73, 0.12], "In20": [3.79, 6.86, 1.08], "In21": [5.02, 1.25, 7.4], "In22": [2.47, 7.81, 7.76], "In23": [6.45, 4.66, 0.59], "In24": [7.12, 6.26, 6.6], "In25": [5.58, 7.35, 9.18], "In26": [9.94, 1.98, 0.24], "In27": [10.5, 1.49, 8.12], "In28": [7.66, 9.73, 8.04], "In29": [9.11, 10.71, 2.88], "In30": [1.54, -0.77, 1.87], "O31": [0.79, 1.58, 9.8], "O32": [6.65, 2.2, 6.33], "O33": [8.01, 4.81, 7.81], "O34": [10.56, 5.55, 7.14], "O35": [3.7, 5.92, 4.23], "O36": [1.93, 3.27, 3.97], "O37": [2.5, 5.78, 7.56], "O38": [8.74, 2.41, 9.47], "O39": [5.19, 3.3, 3.35], "O40": [0.21, 6.23, 1.0], "O41": [3.24, 0.99, 2.78], "O42": [0.17, 4.73, 9.59], "O43": [0.91, 6.65, 4.17], "O44": [1.7, 10.01, 4.28], "O45": [2.45, 6.85, 10.43], "O46": [6.78, 5.02, 4.88], "O47": [5.78, 6.3, 1.88], "O48": [5.98, 2.78, 8.81], "O49": [10.55, 3.63, 1.44], "O50": [3.52, 1.16, 5.84], "O51": [9.92, 0.97, 4.46], "O52": [4.34, 8.73, 8.19], "O53": [4.11, 3.74, 6.53], "O54": [4.89, 8.53, 10.82], "O55": [5.25, 6.01, 7.52], "O56": [10.02, 9.07, 4.0], "O57": [6.51, 7.97, 5.59], "O58": [0.98, 3.03, 7.03], "O59": [4.65, 9.75, 4.46], "O60": [8.87, 6.41, 2.65], "O61": [7.66, 8.47, 0.38], "O62": [3.41, 2.37, 0.53], "O63": [7.3, 1.08, 3.52], "O64": [8.87, 6.82, 5.34], "O65": [8.54, 0.46, 0.73], "O66": [9.07, 2.29, 6.86], "O67": [7.85, 4.05, 2.41], "O68": [2.81, 10.54, 0.41], "O69": [7.53, 7.61, 8.38], "O70": [5.66, 10.69, 1.51], "O71": [9.84, 4.11, 4.41], "O72": [6.04, 10.35, 6.89], "O73": [6.3, 2.59, 0.79], "O74": [10.92, 0.94, 1.97], "O75": [0.5, 8.24, 6.59], "O76": [1.64, 9.1, 9.21], "O77": [10.29, 7.79, 9.43], "O78": [2.63, 3.78, 9.35], "O79": [3.59, 0.92, 8.82], "O80": [8.37, 5.52, 10.86], "O81": [0.57, 10.71, 7.01], "O82": [2.87, 4.91, 1.76], "O83": [3.44, 7.96, 5.93], "O84": [5.09, 5.59, 10.27], "O85": [6.61, 10.75, 9.64], "O86": [8.71, 9.92, 6.14], "O87": [10.83, 8.96, 1.07], "O88": [7.55, 9.1, 3.23], "O89": [2.63, 8.15, 2.28], "Zn90": [9.31, 9.74, 10.92], "Zn91": [3.38, 3.04, 2.48], "Zn92": [2.5, 2.79, 5.85], "Zn93": [7.36, 7.53, 2.01], "Zn94": [2.01, 5.19, 3.55], "Zn95": [7.1, 1.61, 10.35], "Zn96": [2.75, 7.88, 4.16], "Zn97": [6.07, 10.35, 3.41], "Zn98": [5.56, 3.35, 5.28], "Zn99": [5.35, 5.39, 3.52], "Zn100": [10.04, 3.86, 6.28], "Zn101": [10.63, 7.55, 2.73], "Zn102": [8.13, 1.13, 5.47], "Zn103": [3.49, 9.87, 9.66], "Zn104": [3.84, 5.79, 6.11], "Cl105": [9.47, 10.35, 9.03]}}, "gap_in_hse06_ev": 2.61, "gap_in_r2scan_ev": 1.39, "levels": [{"charges": "+1/0", "above_valence_edge_in_hse06_ev": null, "below_conduction_edge_in_hse06_ev": null, "notes_on_hse06": ["Here there is no value, as a carrier is spread over the cell at charge 0."]}, {"charges": "0/−1", "above_valence_edge_in_hse06_ev": null, "below_conduction_edge_in_hse06_ev": null, "notes_on_hse06": ["Here there is no value, as a carrier is spread over the cell at charge 0 and −1."]}], "states_in_hse06": [{"charge": "+1", "unpaired_electrons": 0, "lowest_of_the_charges_tried_at_fermi_levels": "throughout the gap", "formation_energy_in_hse06_ev": -0.57, "formation_energy_in_r2scan_ev": 0.21, "correction_included_in_hse06_ev": 0.18, "bonds_of_the_added_Cl": "Zn at 2.37, In at 2.61, In at 2.62 Å", "unpaired_electrons_tried_in_either_method": [0], "starts": {"HSE06": 1, "r²SCAN": 7}, "largest_force_ev_per_angstrom": 0.01, "relaxed_positions_of_atoms_that_moved_over_0.15_angstrom": {"Ga2": [9.64, 5.33, 1.21], "Ga3": [8.23, 4.81, 3.77], "Ga4": [1.4, 4.66, 8.1], "Ga5": [6.08, 9.4, 11.04], "Ga6": [4.29, 0.87, 1.0], "Ga7": [6.45, 2.29, 2.72], "Ga10": [1.04, 7.84, 10.54], "Ga12": [12.39, 9.11, 7.32], "Ga13": [4.89, 9.12, 6.29], "Ga14": [10.78, 10.11, 5.28], "In16": [9.49, 6.06, 8.91], "In18": [4.71, 4.23, 8.71], "In20": [3.78, 6.88, 1.3], "In21": [5.04, 1.43, 7.24], "In22": [3.68, 7.35, 8.78], "In23": [7.0, 3.7, 0.24], "In25": [6.75, 6.78, 10.19], "In27": [11.1, 1.46, 7.84], "In28": [7.31, 9.46, 7.86], "In30": [1.73, -0.6, 1.71], "O32": [6.89, 2.35, 6.3], "O35": [3.68, 6.07, 4.43], "O37": [2.45, 6.07, 7.63], "O38": [8.39, 2.64, 10.07], "O39": [5.06, 3.28, 3.44], "O40": [0.39, 6.28, 1.07], "O41": [3.35, 0.89, 2.63], "O42": [0.31, 4.8, 9.59], "O44": [1.66, 10.1, 4.11], "O45": [2.6, 6.76, 10.52], "O47": [5.67, 6.44, 2.03], "O48": [6.04, 2.62, 8.77], "O50": [3.68, 1.28, 5.59], "O52": [4.72, 9.03, 8.2], "O54": [5.0, 7.95, 10.61], "O55": [5.16, 6.07, 7.75], "O56": [10.01, 9.04, 3.84], "O57": [6.47, 8.1, 5.97], "O58": [1.15, 3.19, 6.94], "O59": [4.49, 9.55, 4.47], "O60": [8.77, 6.13, 2.63], "O61": [7.53, 8.2, 0.42], "O62": [3.3, 2.47, 0.56], "O63": [7.13, 0.83, 3.54], "O65": [8.68, 0.15, 0.71], "O66": [9.31, 2.3, 7.26], "O67": [7.68, 3.61, 2.32], "O68": [3.03, 10.73, 0.17], "O69": [7.7, 7.46, 8.46], "O70": [5.4, 10.16, 1.51], "O71": [9.65, 3.93, 4.47], "O72": [6.05, 10.61, 6.66], "O73": [5.99, 1.9, 0.94], "O75": [0.21, 8.43, 6.29], "O76": [2.02, 8.86, 9.02], "O77": [10.2, 7.77, 9.8], "O78": [2.75, 3.89, 9.34], "O79": [3.4, 1.19, 8.49], "O81": [1.08, 10.76, 6.68], "O83": [3.09, 8.42, 6.24], "O84": [5.63, 5.06, 10.41], "O85": [6.52, 10.49, 9.65], "O87": [11.13, 9.03, 0.96], "O88": [7.5, 8.95, 3.32], "Zn90": [9.4, 9.25, 10.95], "Zn92": [2.61, 2.84, 5.74], "Zn93": [7.33, 7.38, 2.22], "Zn95": [7.3, 1.04, 10.5], "Zn96": [2.82, 8.01, 4.31], "Zn97": [5.94, 10.05, 3.37], "Zn101": [11.1, 7.72, 2.68], "Zn102": [8.01, 0.98, 5.49], "Zn103": [3.54, 10.17, 9.32], "Zn104": [3.76, 5.76, 6.28], "Cl105": [9.45, 10.5, 8.94]}}, {"charge": "0", "unpaired_electrons": 1, "carriers": "some spread over the cell", "bonds_of_the_added_Cl": "Zn at 2.37, In at 2.61, In at 2.62 Å", "atoms_with_most_spin": [{"atom": "In26", "spin": 0.03, "from_the_added_atom_angstrom": 3.5, "bonds": "O at 2.05, O at 2.13, O at 2.15, O at 2.20, O at 2.22 Å"}], "unpaired_electrons_tried_in_either_method": [1], "starts": {"HSE06": 3, "r²SCAN": 15}, "largest_force_ev_per_angstrom": 0.023, "relaxed_positions_of_atoms_that_moved_over_0.15_angstrom": {"Ga2": [9.64, 5.33, 1.21], "Ga3": [8.23, 4.82, 3.77], "Ga4": [1.4, 4.66, 8.1], "Ga5": [6.08, 9.41, 11.05], "Ga6": [4.29, 0.88, 1.0], "Ga7": [6.46, 2.3, 2.73], "Ga10": [1.04, 7.84, 10.54], "Ga12": [12.4, 9.11, 7.33], "Ga13": [4.89, 9.12, 6.28], "Ga14": [10.78, 10.11, 5.28], "In16": [9.49, 6.07, 8.91], "In18": [4.71, 4.22, 8.71], "In19": [1.67, 4.63, 0.21], "In20": [3.78, 6.88, 1.3], "In21": [5.03, 1.43, 7.23], "In22": [3.68, 7.34, 8.78], "In23": [7.0, 3.71, 0.25], "In25": [6.74, 6.79, 10.19], "In27": [11.09, 1.46, 7.85], "In28": [7.29, 9.46, 7.86], "In30": [1.73, -0.6, 1.71], "O32": [6.88, 2.35, 6.3], "O35": [3.68, 6.09, 4.43], "O37": [2.45, 6.08, 7.63], "O38": [8.38, 2.65, 10.05], "O39": [5.06, 3.28, 3.45], "O40": [0.39, 6.29, 1.07], "O41": [3.34, 0.89, 2.62], "O42": [0.3, 4.8, 9.58], "O44": [1.66, 10.09, 4.12], "O45": [2.6, 6.75, 10.52], "O47": [5.68, 6.44, 2.03], "O48": [6.03, 2.61, 8.78], "O50": [3.67, 1.28, 5.58], "O52": [4.74, 9.02, 8.2], "O54": [4.99, 7.96, 10.61], "O55": [5.16, 6.06, 7.75], "O56": [10.0, 9.04, 3.85], "O57": [6.46, 8.1, 5.96], "O58": [1.14, 3.19, 6.94], "O59": [4.49, 9.56, 4.46], "O60": [8.78, 6.14, 2.63], "O61": [7.53, 8.21, 0.42], "O62": [3.29, 2.47, 0.55], "O63": [7.13, 0.83, 3.55], "O65": [8.67, 0.14, 0.7], "O66": [9.3, 2.29, 7.25], "O67": [7.68, 3.62, 2.33], "O68": [3.04, 10.73, 0.17], "O69": [7.7, 7.46, 8.46], "O70": [5.39, 10.16, 1.52], "O71": [9.64, 3.94, 4.48], "O72": [6.04, 10.61, 6.65], "O73": [5.99, 1.9, 0.94], "O75": [0.21, 8.42, 6.3], "O76": [2.03, 8.86, 9.02], "O77": [10.2, 7.77, 9.79], "O78": [2.74, 3.88, 9.33], "O79": [3.39, 1.18, 8.48], "O81": [1.09, 10.76, 6.68], "O83": [3.09, 8.42, 6.24], "O84": [5.62, 5.07, 10.41], "O85": [6.5, 10.49, 9.65], "O87": [11.13, 9.03, 0.96], "O88": [7.49, 8.95, 3.32], "Zn90": [9.4, 9.26, 10.95], "Zn92": [2.6, 2.85, 5.73], "Zn93": [7.34, 7.39, 2.22], "Zn95": [7.29, 1.05, 10.5], "Zn96": [2.81, 8.01, 4.31], "Zn97": [5.94, 10.06, 3.38], "Zn98": [5.67, 3.45, 5.33], "Zn101": [11.09, 7.73, 2.68], "Zn102": [8.02, 0.99, 5.5], "Zn103": [3.56, 10.16, 9.32], "Zn104": [3.76, 5.75, 6.27], "Cl105": [9.44, 10.5, 8.93]}}, {"charge": "−1", "unpaired_electrons": 0, "carriers": "some spread over the cell", "bonds_of_the_added_Cl": "Zn at 2.37, In at 2.62, In at 2.63 Å", "unpaired_electrons_tried_in_either_method": [0, 2], "starts": {"HSE06": 1, "r²SCAN": 27}, "largest_force_ev_per_angstrom": 0.05, "relaxed_positions_of_atoms_that_moved_over_0.15_angstrom": {"Ga2": [9.64, 5.33, 1.21], "Ga3": [8.23, 4.82, 3.78], "Ga4": [1.4, 4.67, 8.1], "Ga5": [6.08, 9.41, 11.06], "Ga6": [4.3, 0.87, 1.0], "Ga7": [6.47, 2.3, 2.73], "Ga10": [1.04, 7.83, 10.55], "Ga12": [12.4, 9.1, 7.33], "Ga13": [4.89, 9.11, 6.28], "Ga15": [7.74, 2.93, 8.03], "In16": [9.49, 6.07, 8.9], "In18": [4.71, 4.22, 8.72], "In19": [1.67, 4.62, 0.22], "In20": [3.79, 6.88, 1.31], "In21": [5.03, 1.43, 7.24], "In22": [3.68, 7.33, 8.79], "In23": [7.01, 3.7, 0.24], "In25": [6.74, 6.79, 10.2], "In27": [11.1, 1.46, 7.84], "In28": [7.29, 9.46, 7.87], "In30": [1.73, -0.6, 1.71], "O32": [6.88, 2.35, 6.31], "O35": [3.69, 6.09, 4.43], "O37": [2.45, 6.08, 7.62], "O38": [8.38, 2.64, 10.02], "O39": [5.07, 3.28, 3.45], "O40": [0.39, 6.29, 1.08], "O41": [3.35, 0.9, 2.63], "O42": [0.3, 4.81, 9.58], "O44": [1.68, 10.08, 4.12], "O45": [2.6, 6.74, 10.53], "O47": [5.69, 6.44, 2.03], "O48": [6.03, 2.6, 8.78], "O50": [3.66, 1.28, 5.59], "O52": [4.74, 9.0, 8.2], "O54": [4.99, 7.97, 10.62], "O55": [5.16, 6.05, 7.75], "O56": [10.02, 9.05, 3.85], "O57": [6.45, 8.08, 5.95], "O58": [1.13, 3.2, 6.94], "O59": [4.49, 9.55, 4.46], "O60": [8.79, 6.14, 2.64], "O61": [7.53, 8.21, 0.42], "O63": [7.15, 0.83, 3.56], "O65": [8.67, 0.14, 0.7], "O66": [9.3, 2.26, 7.23], "O67": [7.69, 3.63, 2.33], "O68": [3.04, 10.73, 0.17], "O69": [7.69, 7.45, 8.46], "O70": [5.39, 10.14, 1.54], "O71": [9.65, 3.94, 4.5], "O72": [6.02, 10.6, 6.66], "O73": [6.01, 1.89, 0.95], "O75": [0.21, 8.43, 6.3], "O76": [2.03, 8.85, 9.02], "O77": [10.21, 7.78, 9.8], "O79": [3.38, 1.17, 8.48], "O81": [1.1, 10.76, 6.69], "O83": [3.09, 8.42, 6.24], "O84": [5.62, 5.06, 10.42], "O85": [6.5, 10.49, 9.66], "O87": [11.13, 9.02, 0.96], "O88": [7.51, 8.95, 3.33], "Zn90": [9.4, 9.26, 10.95], "Zn92": [2.6, 2.86, 5.73], "Zn93": [7.35, 7.39, 2.22], "Zn95": [7.3, 1.05, 10.5], "Zn96": [2.81, 8.01, 4.3], "Zn97": [5.96, 10.07, 3.39], "Zn98": [5.67, 3.45, 5.33], "Zn101": [11.08, 7.73, 2.68], "Zn103": [3.57, 10.16, 9.32], "Zn104": [3.76, 5.75, 6.27], "Cl105": [9.45, 10.5, 8.93]}}]}